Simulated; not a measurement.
{"title": "Selective deposition: the packing of a layer of iPrOH [isopropanol] on bare Mo(110)", "series": [{"series": "Selective deposition: a layer of iPrOH [isopropanol] on each surface", "what_changes": "the surface"}, {"series": "Selective deposition: a layer of each inhibitor on bare Mo(110)", "what_changes": "the inhibitor"}], "layer": "a layer of C₃H₇O from iPrOH, held by O–Mo bonds", "equation": "iPrOH → C₃H₇O* + ½ H₂", "notation": "A star marks what is bound to the surface.", "method": {"slab": "The slab was cut from the bulk crystal, with 4 atomic layers. The lowest 2 are held at the bulk's places. Its pattern was then repeated in a wider cell. For this record DFT relaxed all but the 44 held atoms of the slab's 88 (Mo₈₈), in a periodic cell of 12.96 by 13.34 Å at 117° (1.54 nm²) that is 25 Å high.", "dft": "Plane-wave PAW DFT, with a cutoff of 540 eV (around which the plane waves fade out), a 2×2 mesh of k-points shifted from Γ by 0.5 and 0.5 of a step, Gaussian smearing of 0.2 eV and a dipole correction. Each gas is one molecule in a box, at the same cutoff. Structures were converged on r²SCAN+rVV10's own forces, nearly always to 0.04 eV/Å, and to 0.1 unless a doubt says otherwise, by our optimiser, in which a learned potential only chooses the next point. Each energy is then a single point with a search for lower electronic states, magnetic ones included. The values in optB88-vdW, rev-vdW-DF2 and RPBE are such single points on r²SCAN+rVV10's structures, and not those methods' own minima or saddles. RPBE has no dispersion term, so can put a state that dispersion binds, as it does a large adsorbed molecule, far too high.", "form": "Its form is the product of a first reaction on the clean face: scission of its O–H bond. Our rule on r²SCAN+rVV10's rates picked it as the likeliest to last, of the forms that were calculated. The hydrogen that it leaves on the face is taken to go as H₂, with no barrier calculated. The fragment may well go on to lose more, which this layer leaves out.", "search": "Molecules were added one at a time, from 693 starts in all, which the potential PET-MAD (PET-MAD-S 1.6, learned from r²SCAN without spin), with D3(BJ) added, relaxed and ranked. The molecules could change their sites, and evenly spaced starts were tried too. The best were also annealed from 450 K with a second learned potential. At each listed coverage DFT took a few steps from the best few of each search, and relaxed the lowest. A lower packing may exist."}, "known_errors": ["This method's transition states missed our check against measurements: r²SCAN+rVV10 put 18 of 19, mostly of small molecules on silicon and metals, lower against the gas than experiments do, and was off by 0.38 eV on average (76% of their mean size, or 3.7 decades in a rate at 250 °C), and rev-vdW-DF2 by 0.30 eV (59%). A second check judged r²SCAN+rVV10's mean errors by pass marks that we fixed beforehand. Its measurements are mostly of small molecules, and its desorptions mostly of weakly bound ones, near 200 K. The 55 free-energy barriers to desorption from metals were 22% off, mostly too high, which passes, but is no better than guessing one value for all (rev-vdW-DF2 was 30% off, mostly too low, and misses). Without Au and Ag r²SCAN+rVV10's error is 32%, which would miss. The 31 on bare oxides and graphite were 18% off, which passes (rev-vdW-DF2 was 29% off, and misses). The 20 prefactors of desorption were 1.5 decades off, mostly too high, which only just passes, but is no better than guessing one value for all. The 16 free-energy barriers to a first reaction on metals were 26% off, mostly too low, which misses (rev-vdW-DF2 was 26% off, mostly too low, and misses). The 14 free-energy barriers to a layer's decomposition on metals were 51% off, mostly too high, which misses, and is no better than guessing one value for all (rev-vdW-DF2 was 50% off, and misses). The worst was four times too high, in a perfect layer that left its fragments no free site, and 3 more layers gave no value. The 10 chances that a precursor reacts at a collision were 4.2 decades off, too high in 8, which misses, and is no better than guessing one value for all (rev-vdW-DF2 was 4.0 decades off, too high in 8, and misses). About half of those references are our estimates from the dose that saturates a face, whereas the calculation is for its best site. The 12 chances that H₂ or CH₄ reacts at a collision with a metal were 1.6 decades off, too high in 12, which passes (rev-vdW-DF2 was 1.0 decades off, too high in 10, and passes). The 43 full layers' densities were 27% off, which misses. On metals the outcome was right for 42 of 43 molecules that react on heating, and 18 of 27 that leave whole, which misses. Another 5 of its slowest cases hadn't ended. No rate was checked for a precursor of Mo, Ru or Hf, on a native oxide, or for any precursor on a layer.", "Of 30 random early layers that were searched again, twice as hard and from another seed, 28 (nine on conductors) were compared in r²SCAN+rVV10, as the other two had since been given another form. The full layer's count changed in 10 (36%), by one molecule in seven and by two in three, so its density is rough. At the same coverage the mean energy of adding moved by 0.05 eV on average (4% of its mean size), either way. The first molecule's moved by over 0.1 eV in five, and by 0.69 eV (32%) at most.", "Every molecule takes one form, that of the first on the clean face, and counts only if it lies about as close to the face as that. Later reactions, such as further bonds to the face or cross-links, are left out, as are the barriers to adding each molecule. The cell holds a whole number of molecules, so the density comes in steps of 0.65 per nm². A real layer has disorder and gaps that so small a cell can't show.", "Energies are electronic ones, extrapolated to no smearing, with no zero-point, thermal or entropy terms and no spin–orbit coupling. They hold for this slab and coverage, and the slab's size wasn't varied for this case.", "These are calculated steps on ideal slabs, and no forecast of whether or where a film grows, even where the methods agree. A rule that we built on such steps called 22 of 50 published cases of selective deposition rightly (44%), where always saying “no selectivity” gets 25."], "coverages": {"about": "An energy of adding is the equation's, for each molecule that was added since the row before, and is negative where that is favourable. Heights are those of each molecule's top atom above the clean face's four highest heavy atoms. The hidden share and the widest opening (a circle's diameter) are of the molecules' van der Waals spheres, seen from straight above. The spacing is the mean distance to the nearest molecule's foot. Charges are Bader's, for each molecule's largest fragment. All but the energies are r²SCAN+rVV10's.", "in_order": [{"molecules": 0, "per_nm2": 0.0, "dipole_e_Å": 0.1, "work_function_eV": 4.76}, {"molecules": 1, "per_nm2": 0.7, "energy_of_adding_eV": {"r²SCAN+rVV10": -2.12, "rev-vdW-DF2": -1.96, "optB88-vdW": -2.04, "RPBE": -0.9}, "bonds_to_the_face": {"O–Mo": {"for_each_molecule": 3.0, "mean_Å": 2.18}}, "heights_Å": [4.5], "spacing_Å": 13.0, "hidden_share": 0.16, "widest_opening_Å": 9.4, "charge_e": -0.66, "dipole_e_Å": 0.56, "work_function_eV": 4.23}, {"molecules": 2, "per_nm2": 1.3, "bonds_to_the_face": {"O–Mo": {"for_each_molecule": 3.0, "mean_Å": 2.19}}, "heights_Å": [4.5, 4.5], "spacing_Å": 5.5, "hidden_share": 0.31, "widest_opening_Å": 7.8, "charge_e": -0.67, "dipole_e_Å": 0.94, "work_function_eV": 3.77}, {"molecules": 3, "per_nm2": 2.0, "bonds_to_the_face": {"O–Mo": {"for_each_molecule": 3.0, "mean_Å": 2.19}}, "heights_Å": [4.5, 4.5, 4.5], "spacing_Å": 5.6, "hidden_share": 0.47, "widest_opening_Å": 5.7, "charge_e": -0.69, "dipole_e_Å": 1.25, "work_function_eV": 3.4}, {"molecules": 4, "per_nm2": 2.6, "bonds_to_the_face": {"O–Mo": {"for_each_molecule": 3.0, "mean_Å": 2.19}}, "heights_Å": [4.5, 4.5, 4.5, 4.5], "spacing_Å": 5.0, "hidden_share": 0.62, "widest_opening_Å": 3.3, "charge_e": -0.7, "dipole_e_Å": 1.52, "work_function_eV": 3.08}, {"molecules": 5, "per_nm2": 3.3, "bonds_to_the_face": {"O–Mo": {"for_each_molecule": 3.0, "mean_Å": 2.2}}, "heights_Å": [4.5, 4.6, 4.6, 4.6, 4.6], "spacing_Å": 4.4, "hidden_share": 0.76, "widest_opening_Å": 3.2, "charge_e": -0.7, "dipole_e_Å": 1.75, "work_function_eV": 2.81}, {"molecules": 6, "is": "the full layer", "bonds_to_the_face": {"O–Mo": {"for_each_molecule": 3.0, "mean_Å": 2.21}}, "heights_Å": [4.5, 4.5, 4.6, 4.6, 4.6, 4.6], "hidden_share": 0.89, "widest_opening_Å": 1.2, "charge_e": -0.7, "dipole_e_Å": 1.92, "work_function_eV": 2.6}, {"molecules": 7, "per_nm2": 4.6, "is": "one more than the full layer", "bonds_to_the_face": {"O–Mo": {"for_each_molecule": 3.0, "mean_Å": 2.22}}, "heights_Å": [4.4, 4.6, 4.6, 4.6, 4.6, 4.6, 4.7], "spacing_Å": 3.6, "hidden_share": 0.97, "widest_opening_Å": 0.7, "charge_e": -0.71, "dipole_e_Å": 2.06, "work_function_eV": 2.43}]}, "full_layer": {"criterion": "By our own criterion the layer is full once further molecules would each gain over 1.3 eV less than the first, on average. That is, roughly and within bounds of our own, how much more weakly a molecule could bind and still be taken up and stay at 200 °C.", "molecules": 6, "count_by_each_method_among_the_listed_coverages": {"r²SCAN+rVV10": 7, "rev-vdW-DF2": 6, "optB88-vdW": 7, "RPBE": 6}}, "values": [{"quantity": "the energy of adding the first molecule", "eV": {"r²SCAN+rVV10": -2.12, "rev-vdW-DF2": -1.96, "optB88-vdW": -2.04, "RPBE": -0.9}, "agreement": "The slab's 3 methods with dispersion agree on the sign, and span 0.16 eV, or 8% of r²SCAN+rVV10's value. RPBE, without dispersion, has the same sign as r²SCAN+rVV10."}, {"quantity": "the mean energy of adding a molecule, up to the full layer", "eV": {"r²SCAN+rVV10": -1.92, "rev-vdW-DF2": -1.76, "optB88-vdW": -1.9, "RPBE": -0.56}, "agreement": "The slab's 3 methods with dispersion agree on the sign, and span 0.16 eV, or 8% of r²SCAN+rVV10's value. RPBE, without dispersion, has the same sign as r²SCAN+rVV10."}], "notes": ["On a 3×3 mesh of k-points, r²SCAN+rVV10 moves the first molecule's energy by +0.00 eV (0%).", "On a 3×3 mesh of k-points, r²SCAN+rVV10 moves the full layer's mean energy by +0.00 eV (0%)."], "structure": {"about": "The full layer as r²SCAN+rVV10 relaxed it, in Å, without the hydrogens on carbon. The vacuum lies along +z.", "cell_in_the_plane": [[12.96, 0.0], [-6.1, 11.86]], "molecules": ["C 2.85 -0.45 15.98; C 4.21 0.02 15.51; C 4.59 1.38 16.03; O 4.25 0.00 14.06", "C 1.57 3.65 15.99; C 2.56 4.68 15.47; C 2.38 6.04 16.11; O 2.40 4.80 14.03", "C -0.15 8.65 16.19; C 0.96 9.40 15.49; C 1.43 10.66 16.20; O 0.57 9.69 14.12", "C 5.01 9.58 15.99; C 5.99 10.61 15.47; C 5.81 11.97 16.11; O 5.83 10.73 14.03", "C 9.38 2.72 16.19; C 10.49 3.47 15.49; C 10.95 4.72 16.21; O 10.10 3.76 14.12", "C 6.28 5.49 15.98; C 7.64 5.95 15.51; C 8.03 7.31 16.03; O 7.69 5.93 14.06"], "atoms_of_the_face_that_they_are_bonded_to": "Mo 6.08 6.45 12.64; Mo 4.16 11.35 12.67; Mo 3.51 5.97 12.62; Mo 1.63 10.81 12.64; Mo 1.04 8.09 12.61; Mo 0.73 5.42 12.67; Mo 5.36 1.12 12.61; Mo -1.22 10.17 12.74; Mo -1.81 4.88 12.64; Mo 2.96 3.22 12.60; Mo 2.65 0.52 12.64; Mo 8.80 7.05 12.61; Mo 8.31 4.24 12.74; Mo 0.08 0.04 12.62; Mo 6.40 9.15 12.60; Mo 10.57 2.16 12.61"}, "run_times": ["search for a layer's packing with the learned potential PET-MAD and D3(BJ), 9 runs (99 to 187 atoms): 235 to 676 s each on 32 vCPUs (Intel Xeon).", "r²SCAN+rVV10 relaxation, with the learned potential PET-MAD choosing the steps, 3 runs (88 to 143 atoms): 86 to 245 s each on 16 vCPUs (AMD EPYC).", "r²SCAN+rVV10 single point, with a search for lower electronic states, 12 runs (88 to 176 atoms): 847 to 1,824 s each on 16 vCPUs (AMD EPYC, Intel Xeon).", "anneals by molecular dynamics, and relaxations with a learned potential, and not DFT, 8 runs (99 to 176 atoms): 52 to 192 s each on one shared H100.", "r²SCAN+rVV10 start of a relaxation, with the learned potential PET-MAD choosing the steps, 40 runs (99 to 176 atoms): 121 to 2,055 s each on 16 vCPUs (AMD EPYC, Intel Xeon).", "r²SCAN+rVV10 relaxation of a molecule in the DFT code, with the learned potential PET-MAD choosing the steps, 2 runs (2 to 12 atoms): 11 to 32 s each on 8 vCPUs (AMD EPYC).", "r²SCAN+rVV10 single point of a molecule in the DFT code, with a search for lower electronic states, 2 runs (2 to 12 atoms): 20 to 36 s each on 8 vCPUs (AMD EPYC).", "search for a layer's weakest molecule with the learned potential PET-MAD and D3(BJ) (154 atoms): 34 s on 16 vCPUs (Intel Xeon).", "rev-vdW-DF2 single point, with a search for lower electronic states, 8 runs (88 to 165 atoms): 356 to 2,489 s each on 16 vCPUs (AMD EPYC, Intel Xeon).", "optB88-vdW single point, with a search for lower electronic states, 8 runs (88 to 165 atoms): 423 to 1,666 s each on 16 vCPUs (AMD EPYC, Intel Xeon).", "RPBE single point, with a search for lower electronic states, 8 runs (88 to 165 atoms): 446 to 854 s each on 16 vCPUs (AMD EPYC, Intel Xeon).", "rev-vdW-DF2 single point of a molecule in the DFT code, with a search for lower electronic states, 2 runs (2 to 12 atoms): 18 to 23 s each on 8 vCPUs (AMD EPYC).", "optB88-vdW single point of a molecule in the DFT code, with a search for lower electronic states, 2 runs (2 to 12 atoms): 16 to 24 s each on 8 vCPUs (AMD EPYC).", "RPBE single point of a molecule in the DFT code, with a search for lower electronic states, 2 runs (2 to 12 atoms): 9 to 19 s each on 8 vCPUs (AMD EPYC).", "r²SCAN+rVV10 single point, with a search for lower electronic states, 2 runs (99 to 154 atoms): 584 to 1,759 s each on 32 vCPUs (AMD EPYC, Intel Xeon)."]}